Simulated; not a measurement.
{"formula": "Fe3Co4Ga", "space_group": "P4/mmm", "property": "surface energy and work function", "of": {"face": "(1 0 0)", "terminations": ["FeCo2Ga, with Fe2Co2 at 2.01 Å beneath it as cut", "Fe2Co2, with FeCo2Ga at 2.01 Å beneath it as cut"]}, "method": {"name": "r²SCAN on a slab", "program": "dft", "known_error": "In our r²SCAN tests on four faces of Fe and Ni, work functions were 0.25 to 1.0 eV too low, and Fe's mean surface energy matched measurement; other magnets' are untested."}, "notes": ["The slab was started in the crystal's magnetic order, and no other was tried at the face.", "The surface stress is rough: in our test on one face of a metal, it went from 0.8 to 1.9 N/m with the mesh and the thickness.", "The moments are sizes, for each element's outermost atoms, however deep those lie. Each is within a sphere whose radius is about 0.4 of its atom's shortest bond, so a change in that bond at the face changes the value by that alone.", "The slab's two sides differ, so its energy and stress are their means, and any pair of numbers is in the order of the terminations.", "The slab is bare and stoichiometric. A learned potential (PET-OMat) chose its cut and starting positions, from which r²SCAN relaxed it, with its middle held. A reconstruction may have been missed, and no other thickness was tried.", "The remaining notes are on the crystal's structure and ground state.", "r²SCAN can give a metal moments that are too large, or that the real one lacks, and can choose the wrong order."], "structure": {"cell": {"a": 4.016, "c": 5.69}, "sites": [["Fe", "1a", 0, 0, 0], ["Fe", "1b", 0, 0, 0.5], ["Fe", "1c", 0.5, 0.5, 0], ["Co", "4i", 0, 0.5, 0.2435], ["Ga", "1d", 0.5, 0.5, 0.5]], "relaxed_in": "r²SCAN", "starting_structure": "a calculated one from the Alexandria database", "slab": {"atoms": 24, "thickness_A": 12.0, "surface_cell": {"a": 4.02, "b": 5.69, "gamma": 90.0}}}, "values": {"mean_surface_energy_J_per_m2": 2.5, "work_function_eV": [4.63, 4.99], "mean_tensile_surface_stress_averaged_over_directions_N_per_m": 2.3, "outer_atoms_move_out_from_slab_middle_A": [{"Fe": -0.05, "Co": -0.07, "Ga": 0.11}, {"Fe": -0.03, "Co": -0.02}], "moment_within_spheres_of_topmost_atoms_μB": [{"Fe": 3.09, "Co": 1.77}, {"Fe": 3.12, "Co": 1.86}], "their_moment_within_spheres_in_the_crystal_μB": [{"Fe": 3.01, "Co": 1.7}, {"Fe": 3.05, "Co": 1.7}]}, "ground_state": {"method": "r²SCAN", "program": "dft", "energy_above_hull_meV_per_atom": 0, "magnetic_order": "ferromagnetic"}, "notes_on_the_results": {"notes": ["The cut breaks 26.3 Fe–Co (2.44 to 2.48 Å), 17.5 Co–Co (2.84 Å), 8.8 Co–Ga (2.48 Å), 8.8 Fe–Fe (2.84 Å) and 8.8 Fe–Ga (2.84 Å) bonds per nm², for the two new faces together."]}, "run_times": {"this_property": ["The learned potential PET-OMat, first guess at the structure, which DFT may not use (8 atoms): 12 s on 4 vCPUs (AMD EPYC).", "The learned potential PET-OMat, screening and relaxations of candidate slabs, 4 runs (at most 96 atoms): from 17 s (1 face) to 2.3 min (13 faces) on 16 vCPUs, summing to 3.6 min.", "r²SCAN relaxation in a fixed cell, 5 runs (spin-polarised, cell with vacuum): from 32 s (16 atoms, 81 k-points, 5 steps) to 6.3 min (64 atoms, 30 k-points, 7 steps) on 16 vCPUs, summing to 18 min.", "r²SCAN single point, 7 runs (spin-polarised): from 41 s (16 atoms, 196 k-points, cell with vacuum) to 12 min (64 atoms, 56 k-points, cell with vacuum) on 16 vCPUs, summing to 26 min.", "r²SCAN single point, 2 runs (8 atoms, spin-polarised): 1.7 min (2,352 k-points) and 3.5 min (2,380 k-points) on 4 vCPUs (Intel Xeon Platinum 8259CL).", "Together these used 13 vCPU-hours.", "These runs were for 5 cuts of its faces together."]}}